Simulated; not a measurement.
{"formula": "Ba4Rh3C5", "space_group": "C2/m", "property": "electric field gradients and quadrupole couplings", "method": {"name": "r²SCAN", "program": "dft", "known_error": "In our tests on 74 crystals, 83 quadrupole couplings of various elements lay typically 10% from the measured ones, and within 25% four times in five, though small ones can be far off."}, "notes": ["The gradients are for atoms at rest. Vzz is the tensor's principal value of largest size. A coupling is the size of eQVzz/h, for the isotope's tabulated quadrupole moment Q (Stone, IAEA, INDC(NDS)-0833, 2021). A site's number counts its element's sites in the structure's order."], "caution": "Some of these results are doubtful; see the notes after them.", "structure": {"cell": {"a": 11.973, "b": 4.136, "c": 10.933, "beta": 109.01}, "sites": [["Ba", "4i", 0.0949, 0, 0.3922], ["Ba", "4i", 0.2505, 0, 0.8448], ["Rh", "2a", 0, 0, 0], ["Rh", "4i", 0.4616, 0, 0.1609], ["C", "2b", 0, 0.5, 0], ["C", "4i", 0.3397, 0, 0.3891], ["C", "4i", 0.399, 0, 0.3102]], "relaxed_in": "r²SCAN", "starting_structure": "a calculated one from the Alexandria database"}, "values": {"sites": {"Ba1": {"Vzz_1e21_V_per_m2": -10.6, "asymmetry": 0.93, "Vzz_axis": "at 53° to its shortest bond (to C)", "isotope": "137Ba", "quadrupole_coupling_size_MHz": 60.6, "highest_NQR_line_MHz": 34.4}, "Ba2": {"Vzz_1e21_V_per_m2": -17.9, "asymmetry": 0.54, "Vzz_axis": "towards a neighbouring C", "isotope": "137Ba", "quadrupole_coupling_size_MHz": 102, "highest_NQR_line_MHz": 53.5}, "Rh1": {"Vzz_1e21_V_per_m2": 8.59, "asymmetry": 0.13}, "Rh2": {"Vzz_1e21_V_per_m2": -21.6, "asymmetry": 0.45}, "C1": {"Vzz_1e21_V_per_m2": 3.26, "asymmetry": 0.87}, "C2": {"Vzz_1e21_V_per_m2": -5.13, "asymmetry": 0.04}, "C3": {"Vzz_1e21_V_per_m2": -5.54, "asymmetry": 0.04}}}, "ground_state": {"method": "r²SCAN", "program": "dft", "energy_above_hull_meV_per_atom": 0, "magnetic_order": "none"}, "notes_on_the_results": {"notes": ["At Rh1, Rh2, C1, C2 and C3, a coarser mesh of k-points may change the gradient by up to a quarter, or by 0.04 × 10²¹ V/m² where it is small.", "Where the asymmetry is near 1, Vzz's sign and axis say little."]}, "run_times": {"this_property": ["r²SCAN single point with electric field gradients, 2 runs (12 atoms): 20 s (400 k-points) and 24 s (800 k-points) on 16 vCPUs."]}}